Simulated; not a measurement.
{"material": "amorphous ScTaO₄ on monolayer MoS₂", "family": "amorphous insulators on monolayer channels", "design": {"channel": "MoS2", "host": "Ta", "guest": "Sc", "share": 0.5, "nitrogen": 0}, "what": "one cell of amorphous ScTaO₄", "formula": "Sc17Ta17O68", "method": "Quenched from the melt with the learned potential PET-MAD, which also gave the vibrations, and relaxed with its cell in r²SCAN (our DFT code). The gap with vibrations is from one snapshot, so its difference from the gap at rest is noisy. A gap is at Γ. It passes over one filled level for every 20 anions, and up to as many empty ones that are spread over fewer than ten atoms. The optical permittivity is from r²SCAN in VASP.", "check_against_measurements": {"summary": "This method failed its check, against 20 barriers for holes by photoemission on MoS₂ and WS₂ of one or more layers. A change of insulator was 1.31 eV off (root mean square), where 0.5 was allowed and predicting no change gives 1.28. The values were 1.0 eV off, and the worst, one each of TiO₂ and ZnO, 2.5 eV. Three changes of channel on silica were 0.95 eV off, against 0.57. Six conduction edges by internal photoemission were from 0.4 eV too low to 1.4 eV too high. These figures are from before hydrogen was tethered to the anions in the melt. The channel's gap, which the barrier for electrons subtracts, is unchecked, as are the density, the permittivity and the bonds.", "properties": {}}, "caveats": ["By our own rule, a cell is partly crystallised if its cations' strongest Bragg peak is over half a perfect crystal's. Glassy ones have 0.15 to 0.4 of it, and some lie between.", "The hybrid's gaps of these glasses can miss those of real films by about 2 eV either way. Silica's is 9.9 eV against a measured 8.9 (Afanas'ev and Stesmans, 2000)."], "quench_ps": 13.8, "partly_crystallised": false, "density_g_cm3": 5.694, "optical_permittivity_zz": 3.919, "gap_ev": {"r2scan": 4.282, "hse06": 5.379, "dielectric_dependent_pbe0": 6.195, "dielectric_dependent_pbe0_with_vibrations": 5.882}, "cations": {"Sc": {"anions_around": 5.824, "median_bond_angstrom": 2.103}, "Ta": {"anions_around": 5.588, "median_bond_angstrom": 1.968}}, "largest_force_left_ev_angstrom": 0.045, "structure_from_learned_potential": {"lattice_angstrom": [[11.319, 0.0, 0.0], [0.0, 11.319, 0.0], [0.0, 0.0, 11.319]], "sites_fractional": [["O", 0.5341, 0.5241, 0.3771], ["Sc", 0.4126, 0.1733, 0.9457], ["Sc", 0.5116, 0.7393, 0.0547], ["Sc", 0.0324, 0.4729, 0.2362], ["O", 0.3118, 0.4008, 0.2632], ["O", 0.2897, 0.8775, 0.4503], ["O", 0.8107, 0.9294, 0.6933], ["Sc", 0.2759, 0.2999, 0.4155], ["Sc", 0.6867, 0.8891, 0.5543], ["Ta", 0.2962, 0.9511, 0.0785], ["O", 0.7707, 0.3159, 0.9811], ["O", 0.9146, 0.5967, 0.5984], ["Sc", 0.0434, 0.1721, 0.231], ["Ta", 0.7405, 0.8669, 0.8473], ["O", 0.2877, 0.194, 0.5712], ["O", 0.2457, 0.9214, 0.2396], ["O", 0.7542, 0.9393, 0.2125], ["O", 0.6029, 0.5036, 0.9536], ["Ta", 0.4418, 0.8897, 0.7987], ["O", 0.8382, 0.4662, 0.7901], ["Ta", 0.0802, 0.1169, 0.9223], ["Sc", 0.7806, 0.2158, 0.5709], ["O", 0.4166, 0.332, 0.0526], ["O", 0.4666, 0.749, 0.8763], ["O", 0.8984, 0.8127, 0.8875], ["O", 0.4052, 0.9794, 0.9383], ["O", 0.7089, 0.7143, 0.7945], ["O", 0.1629, 0.971, 0.9899], ["O", 0.497, 0.0596, 0.2748], ["Sc", 0.7788, 0.7635, 0.1606], ["O", 0.8085, 0.6226, 0.0299], ["O", 0.0946, 0.3302, 0.1602], ["Ta", 0.6139, 0.0127, 0.1525], ["O", 0.5617, 0.2351, 0.5849], ["O", 0.7767, 0.2203, 0.742], ["O", 0.3271, 0.862, 0.6896], ["O", 0.4525, 0.0421, 0.4831], ["Sc", 0.6366, 0.6774, 0.3706], ["O", 0.4109, 0.5768, 0.0862], ["O", 0.7337, 0.7095, 0.5386], ["O", 0.3427, 0.1093, 0.1069], ["O", 0.1419, 0.5862, 0.1539], ["Ta", 0.987, 0.4209, 0.8279], ["O", 0.5558, 0.2043, 0.8289], ["O", 0.8936, 0.3521, 0.544], ["O", 0.6842, 0.3084, 0.4283], ["Sc", 0.7544, 0.5895, 0.6839], ["O", 0.2208, 0.1976, 0.9418], ["O", 0.3974, 0.3917, 0.568], ["Sc", 0.4641, 0.4543, 0.2078], ["O", 0.1185, 0.99, 0.5283], ["O", 0.4685, 0.2851, 0.3728], ["Ta", 0.5471, 0.4072, 0.4986], ["O", 0.845, 0.8891, 0.459], ["O", 0.5956, 0.1205, 0.0312], ["O", 0.0156, 0.0053, 0.3038], ["O", 0.6308, 0.4861, 0.6129], ["O", 0.6647, 0.8546, 0.0064], ["O", 0.8986, 0.2092, 0.3169], ["Sc", 0.84, 0.0371, 0.3558], ["O", 0.8631, 0.4383, 0.181], ["O", 0.5956, 0.9129, 0.733], ["O", 0.1301, 0.7225, 0.9452], ["O", 0.487, 0.8936, 0.156], ["O", 0.9768, 0.5601, 0.3976], ["Ta", 0.7098, 0.1869, 0.8849], ["Ta", 0.1353, 0.9105, 0.3751], ["Ta", 0.5626, 0.1484, 0.406], ["Ta", 0.9694, 0.6987, 0.9834], ["O", 0.7716, 0.0355, 0.9007], ["O", 0.3901, 0.0786, 0.7343], ["Sc", 0.4263, 0.9113, 0.3485], ["Ta", 0.2425, 0.6306, 0.0346], ["O", 0.3257, 0.7796, 0.0609], ["Sc", 0.2962, 0.0042, 0.5838], ["O", 0.6823, 0.145, 0.2619], ["Sc", 0.4277, 0.4537, 0.9272], ["O", 0.0006, 0.1218, 0.0624], ["O", 0.3772, 0.3251, 0.8083], ["Sc", 0.7665, 0.3102, 0.2685], ["O", 0.6387, 0.4099, 0.1731], ["O", 0.1243, 0.3909, 0.4362], ["Ta", 0.0082, 0.4568, 0.5345], ["O", 0.957, 0.7689, 0.1249], ["O", 0.0004, 0.2615, 0.8604], ["O", 0.8083, 0.7013, 0.325], ["O", 0.2647, 0.5184, 0.9182], ["O", 0.2112, 0.1838, 0.3006], ["O", 0.6171, 0.6852, 0.1914], ["Ta", 0.7338, 0.467, 0.0468], ["O", 0.0797, 0.4528, 0.6929], ["O", 0.696, 0.0662, 0.4827], ["O", 0.9118, 0.0987, 0.5436], ["Ta", 0.4149, 0.2346, 0.6758], ["Ta", 0.9076, 0.7183, 0.4707], ["Sc", 0.2635, 0.2752, 0.1474], ["O", 0.5661, 0.8294, 0.4198], ["O", 0.0531, 0.7721, 0.3811], ["O", 0.0392, 0.0284, 0.7734], ["O", 0.0067, 0.5247, 0.9538], ["O", 0.9905, 0.8058, 0.6018], ["Ta", 0.9681, 0.9698, 0.633]]}, "structure_after_r2scan": {"lattice_angstrom": [[11.717, -0.117, -0.147], [-0.117, 11.164, -0.227], [-0.147, -0.227, 10.995]], "sites_fractional": [["O", 0.5359, 0.5229, 0.3853], ["Sc", 0.413, 0.1613, 0.9463], ["Sc", 0.5185, 0.717, 0.0403], ["Sc", 0.0177, 0.4913, 0.2106], ["O", 0.3056, 0.3936, 0.2693], ["O", 0.2879, 0.8951, 0.4023], ["O", 0.8194, 0.9391, 0.6967], ["Sc", 0.2756, 0.2973, 0.419], ["Sc", 0.6974, 0.8903, 0.5558], ["Ta", 0.2695, 0.9408, 0.0476], ["O", 0.7388, 0.3356, 0.9895], ["O", 0.9202, 0.597, 0.6023], ["Sc", 0.0351, 0.1791, 0.2368], ["Ta", 0.7546, 0.8819, 0.8483], ["O", 0.3016, 0.1809, 0.5617], ["O", 0.1845, 0.9102, 0.1876], ["O", 0.7569, 0.9396, 0.2134], ["O", 0.5821, 0.5268, 0.9606], ["Ta", 0.4531, 0.8845, 0.7841], ["O", 0.8511, 0.4834, 0.8078], ["Ta", 0.0743, 0.1273, 0.9189], ["Sc", 0.7798, 0.2209, 0.5721], ["O", 0.4099, 0.323, 0.059], ["O", 0.4705, 0.7425, 0.8618], ["O", 0.9044, 0.8332, 0.9036], ["O", 0.4012, 0.965, 0.9308], ["O", 0.721, 0.7243, 0.7953], ["O", 0.1618, 0.9755, 0.9314], ["O", 0.497, 0.0454, 0.26], ["Sc", 0.7847, 0.7663, 0.1611], ["O", 0.8155, 0.6343, 0.0222], ["O", 0.0838, 0.3392, 0.1673], ["Ta", 0.6169, 0.996, 0.14], ["O", 0.5625, 0.2311, 0.582], ["O", 0.7636, 0.2271, 0.7474], ["O", 0.3544, 0.8486, 0.656], ["O", 0.4666, 0.0296, 0.4777], ["Sc", 0.6521, 0.6639, 0.3742], ["O", 0.4074, 0.5741, 0.1027], ["O", 0.746, 0.7053, 0.5385], ["O", 0.3245, 0.0937, 0.0984], ["O", 0.1604, 0.5965, 0.1854], ["Ta", 0.9905, 0.4319, 0.8512], ["O", 0.5471, 0.2159, 0.8269], ["O", 0.8949, 0.3522, 0.5494], ["O", 0.6837, 0.308, 0.4279], ["Sc", 0.7662, 0.5918, 0.6881], ["O", 0.2064, 0.216, 0.9516], ["O", 0.4079, 0.3876, 0.5757], ["Sc", 0.4574, 0.4369, 0.2187], ["O", 0.1215, 0.9833, 0.5227], ["O", 0.4719, 0.2803, 0.3657], ["Ta", 0.5517, 0.4029, 0.5042], ["O", 0.8539, 0.8919, 0.4651], ["O", 0.5788, 0.1105, 0.0231], ["O", 0.0041, 0.0119, 0.3086], ["O", 0.6417, 0.4822, 0.6211], ["O", 0.6646, 0.862, 0.0045], ["O", 0.8871, 0.2142, 0.3076], ["Sc", 0.8378, 0.0432, 0.3551], ["O", 0.8436, 0.453, 0.1816], ["O", 0.6059, 0.9175, 0.734], ["O", 0.1338, 0.7329, 0.9717], ["O", 0.5242, 0.8539, 0.1729], ["O", 0.9873, 0.5509, 0.3975], ["Ta", 0.6959, 0.1985, 0.8917], ["Ta", 0.1257, 0.912, 0.3511], ["Ta", 0.564, 0.1436, 0.3969], ["Ta", 0.9738, 0.7124, 0.9933], ["O", 0.7694, 0.0519, 0.9174], ["O", 0.3942, 0.0702, 0.7324], ["Sc", 0.4484, 0.8944, 0.3442], ["Ta", 0.2456, 0.6326, 0.0554], ["O", 0.3399, 0.7806, 0.0609], ["Sc", 0.3023, 0.9954, 0.566], ["O", 0.6754, 0.1418, 0.2534], ["Sc", 0.4145, 0.4499, 0.9353], ["O", 0.0094, 0.1081, 0.0655], ["O", 0.3669, 0.3171, 0.8107], ["Sc", 0.7572, 0.3115, 0.259], ["O", 0.6261, 0.4081, 0.1827], ["O", 0.1347, 0.3762, 0.4738], ["Ta", 0.0139, 0.4551, 0.5427], ["O", 0.9608, 0.776, 0.1435], ["O", 0.9839, 0.2698, 0.8766], ["O", 0.8152, 0.6974, 0.3233], ["O", 0.2552, 0.5127, 0.9349], ["O", 0.202, 0.1796, 0.2957], ["O", 0.6462, 0.6463, 0.1707], ["Ta", 0.7102, 0.4993, 0.067], ["O", 0.0742, 0.4633, 0.7137], ["O", 0.6969, 0.0654, 0.4785], ["O", 0.9097, 0.1083, 0.5335], ["Ta", 0.4216, 0.2303, 0.6771], ["Ta", 0.9164, 0.7146, 0.4733], ["Sc", 0.2485, 0.2702, 0.142], ["O", 0.5809, 0.8146, 0.423], ["O", 0.0504, 0.7726, 0.3793], ["O", 0.0303, 0.0525, 0.758], ["O", 0.0132, 0.5334, 0.9938], ["O", 0.9932, 0.807, 0.607], ["Ta", 0.9709, 0.9769, 0.6155]]}, "run_times": ["r²SCAN and HSE06 on the channel in our DFT code, 2 runs (3 to 12 atoms): 8 to 30 s each on 16 vCPUs (AMD EPYC, Intel Xeon).", "melt, quench and vibrations of the glass with PET-MAD, 6 runs (102 atoms): 1,487 to 1,581 s each on 4 vCPUs (AMD EPYC).", "r²SCAN relaxation of the glass in our DFT code, 6 runs (102 atoms): 207 to 460 s each on 16 vCPUs (AMD EPYC).", "levels of the glass in our DFT code, once with HSE06 and twice with dielectric-dependent PBE0, 6 runs (102 atoms): 228 to 411 s each on 16 vCPUs (AMD EPYC).", "melt and quench of the film with PET-MAD, 16 runs (126 atoms): 1,460 to 3,200 s each on 4 vCPUs (AMD EPYC).", "relaxation of the sheet on the film with PET-MAD and D3, 16 runs (162 atoms): 313 to 910 s each on 4 vCPUs (AMD EPYC).", "r²SCAN+rVV10 relaxation of the stack in our DFT code, 15 runs (162 atoms): 59 to 222 s each on 16 vCPUs (AMD EPYC, Intel Xeon).", "r²SCAN+rVV10 relaxation of the stack in our DFT code, with no result as it stopped with an error, 2 runs: 212 to 232 s each on 16 vCPUs (Intel Xeon)."]}